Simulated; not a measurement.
{"formula": "Ca4AgInN2", "space_group": "Amm2", "property": "Bader charges", "method": {"name": "r²SCAN, with Bader's analysis of the density", "program": "our DFT code", "known_error": "In our tests on over 100 crystals, our DFT code's and VASP's mean charges of an element differed by 0.01 e in the median, and by about 0.3 e at most, in perchlorates, where our DFT code's match a calculation with all the electrons."}, "notes": ["A Bader charge is not an oxidation state: in a salt it's usually smaller, and in an alloy it also counts how the atoms share the space.", "Our own script averages the atoms' charges, and gives any maximum of the density on a bond between two like atoms of a non-metal or metalloid to those atoms.", "Electrons between the atoms, as in an electride, count as an atom's unless the density has a maximum there."], "structure": {"cell": {"a": 4.987, "b": 3.515, "c": 19.474}, "sites": [["Ca", "2a", 0, 0, 0], ["Ca", "2a", 0, 0, 0.1649], ["Ca", "2b", 0.5, 0, 0.3972], ["Ca", "2b", 0.5, 0, 0.5637], ["Ag", "2a", 0, 0, 0.8126], ["In", "2b", 0.5, 0, 0.7487], ["N", "2a", 0, 0, 0.5833], ["N", "2b", 0.5, 0, 0.9785]], "relaxed_in": "r²SCAN", "starting_structure": "a calculated one from the Open Quantum Materials Database"}, "values": {"mean_charges_e": {"Ca": 1.38, "Ag": -0.83, "In": -0.66, "N": -2.01}, "mean_basin_volumes_Å3": {"Ca": 14.6, "Ag": 33.8, "In": 36.2, "N": 21.2}}, "ground_state": {"method": "r²SCAN", "program": "our DFT code", "energy_above_hull_meV_per_atom": 31, "magnetic_order": "none"}, "run_times": {"this_property": ["Our DFT code, r²SCAN single point with Bader charges (8 atoms, 560 k-points): 41 s on 4 vCPUs (AMD EPYC)."]}}